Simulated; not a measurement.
{"material": "amorphous Y₀.₆Al₀.₄O₁.₅ on 4H-SiC", "family": "amorphous insulators on GaN and silicon carbide", "design": {"channel": "4H-SiC", "host": "Y", "guest": "Al", "share": 0.4, "nitrogen": 0}, "what": "one cell of amorphous Y₀.₆Al₀.₄O₁.₅", "formula": "Al17Y25O63", "method": "Quenched from the melt with the learned potential PET-MAD, which also gave the vibrations, and relaxed with its cell in r²SCAN (our DFT code). The gap with vibrations is from one snapshot, so its difference from the gap at rest is noisy. A gap is at Γ. It passes over one filled level for every 20 anions, and up to as many empty ones that are spread over fewer than ten atoms. The optical permittivity is from r²SCAN in VASP.", "check_against_measurements": {"summary": "Barriers for holes were compared with 18 photoemission values from three groups, mostly of simple oxides on GaN. A change of insulator within one group's values was 0.63 eV off, against 1.03 eV for predicting no change, but among the metal oxides alone it was hardly better than predicting no change. Barriers for electrons failed the same check (1.6 eV off, no better than no change), and oxynitrides, the interface's own dipole and the other properties are unchecked.", "properties": {"barrier for holes": {"bar": "missed, with an error in a change of 0.63 eV, where 0.5 was allowed and predicting no change gives 1.03", "least_change_taken_as_resolved": "0.65 eV"}}, "failed": {"barrier for electrons": "an error in a change of 1.63 eV, against a bar of 0.50 and 1.60 for predicting no change"}}, "known_limit": "Against 12 measured cases on GaN and SiC, ten of this method's conduction edges were within about 0.8 eV, as often high as low. MgO's was about 3 eV too low, and that of an oxide of Al and Ti 1.5 eV too high. So a change in the barrier for electrons between insulators was no better than predicting none.", "caveats": ["By our own rule, a cell is partly crystallised if its cations' strongest Bragg peak is over half a perfect crystal's. Glassy ones have 0.15 to 0.4 of it, and some lie between.", "The hybrid's gaps of these glasses can miss those of real films by about 2 eV either way. Silica's is 9.9 eV against a measured 8.9 (Afanas'ev and Stesmans, 2000), and MgO's barriers on GaN are 2.3 eV for holes and 0.1 for electrons, against a measured 1.2 and 2.8 (Supardan and colleagues, 2019)."], "quench_ps": 13.8, "partly_crystallised": false, "density_g_cm3": 4.329, "optical_permittivity_zz": 3.357, "gap_ev": {"r2scan": 4.451, "hse06": 5.461, "dielectric_dependent_pbe0": 6.645, "dielectric_dependent_pbe0_with_vibrations": 6.42}, "cations": {"Al": {"anions_around": 4.235, "median_bond_angstrom": 1.77}, "Y": {"anions_around": 6.56, "median_bond_angstrom": 2.296}}, "largest_force_left_ev_angstrom": 0.032, "structure_from_learned_potential": {"lattice_angstrom": [[11.269, 0.0, 0.0], [0.0, 11.269, 0.0], [0.0, 0.0, 11.269]], "sites_fractional": [["O", 0.2535, 0.6143, 0.1116], ["Y", 0.6683, 0.192, 0.5481], ["O", 0.2925, 0.3963, 0.9259], ["O", 0.1694, 0.8882, 0.8813], ["O", 0.0845, 0.5169, 0.2427], ["O", 0.1918, 0.6201, 0.4855], ["Al", 0.6575, 0.2423, 0.2329], ["Al", 0.7916, 0.7244, 0.3554], ["Y", 0.2348, 0.121, 0.5432], ["Al", 0.4838, 0.9424, 0.5248], ["Al", 0.2528, 0.9294, 0.0114], ["Al", 0.9306, 0.5282, 0.2731], ["Y", 0.5339, 0.0178, 0.0539], ["O", 0.6149, 0.0197, 0.4804], ["O", 0.5678, 0.4464, 0.9254], ["O", 0.4627, 0.4473, 0.6619], ["Al", 0.7215, 0.6634, 0.8138], ["O", 0.4721, 0.605, 0.394], ["O", 0.2949, 0.2221, 0.1153], ["Y", 0.2513, 0.9242, 0.3044], ["O", 0.6717, 0.0014, 0.9209], ["O", 0.9744, 0.2427, 0.7695], ["Y", 0.6886, 0.5758, 0.0669], ["Al", 0.2315, 0.6386, 0.635], ["O", 0.8478, 0.4136, 0.339], ["O", 0.9063, 0.886, 0.5089], ["O", 0.5847, 0.6099, 0.7672], ["O", 0.3266, 0.4098, 0.258], ["O", 0.9129, 0.6323, 0.4015], ["Y", 0.9479, 0.2596, 0.9827], ["Y", 0.0392, 0.0567, 0.8092], ["Al", 0.9249, 0.2151, 0.6181], ["O", 0.0559, 0.2519, 0.1632], ["Y", 0.3342, 0.2042, 0.9151], ["O", 0.605, 0.2906, 0.3745], ["O", 0.5481, 0.8603, 0.6461], ["O", 0.1328, 0.1845, 0.9264], ["O", 0.2365, 0.1234, 0.3249], ["Al", 0.0627, 0.789, 0.8111], ["O", 0.5455, 0.1354, 0.2139], ["Y", 0.7531, 0.9006, 0.6252], ["O", 0.344, 0.8469, 0.1215], ["Y", 0.5396, 0.7629, 0.279], ["Y", 0.1363, 0.368, 0.7783], ["O", 0.9906, 0.0322, 0.3107], ["Y", 0.7336, 0.9942, 0.3183], ["O", 0.1252, 0.7515, 0.6736], ["Al", 0.9909, 0.8965, 0.2283], ["O", 0.6546, 0.3669, 0.1373], ["O", 0.5524, 0.2415, 0.6886], ["Al", 0.6126, 0.3155, 0.9916], ["O", 0.89, 0.0805, 0.9346], ["O", 0.3622, 0.9967, 0.6101], ["Y", 0.4029, 0.5401, 0.8272], ["O", 0.0328, 0.4339, 0.9481], ["O", 0.379, 0.247, 0.4942], ["O", 0.1718, 0.9997, 0.1267], ["O", 0.0071, 0.3101, 0.5128], ["O", 0.141, 0.9427, 0.4682], ["O", 0.689, 0.5158, 0.5426], ["Al", 0.4157, 0.3015, 0.6365], ["O", 0.1032, 0.7917, 0.2786], ["O", 0.8854, 0.5808, 0.1331], ["O", 0.7759, 0.0872, 0.703], ["O", 0.7969, 0.5303, 0.8596], ["O", 0.77, 0.7257, 0.6839], ["Y", 0.2798, 0.5748, 0.3211], ["Y", 0.0561, 0.6702, 0.097], ["Y", 0.3993, 0.24, 0.3005], ["Y", 0.943, 0.2413, 0.332], ["O", 0.3692, 0.0009, 0.9334], ["O", 0.018, 0.6715, 0.9018], ["Al", 0.7528, 0.1178, 0.8545], ["Y", 0.0559, 0.762, 0.4829], ["O", 0.2334, 0.5218, 0.7303], ["Al", 0.9887, 0.0139, 0.4763], ["O", 0.4202, 0.8807, 0.393], ["Al", 0.3739, 0.7021, 0.0593], ["O", 0.3718, 0.701, 0.6579], ["O", 0.6755, 0.7873, 0.4392], ["O", 0.982, 0.8527, 0.0804], ["Al", 0.9531, 0.5367, 0.8536], ["Y", 0.2039, 0.4039, 0.0987], ["O", 0.6304, 0.9056, 0.1841], ["Y", 0.6527, 0.4144, 0.7397], ["O", 0.8601, 0.1264, 0.4797], ["O", 0.6987, 0.6318, 0.2657], ["O", 0.5151, 0.1993, 0.9808], ["O", 0.7408, 0.2664, 0.9096], ["O", 0.5062, 0.6506, 0.1204], ["O", 0.2857, 0.2414, 0.712], ["Y", 0.3814, 0.862, 0.7642], ["O", 0.7188, 0.7317, 0.9528], ["O", 0.7963, 0.3186, 0.6243], ["O", 0.9386, 0.884, 0.801], ["Y", 0.8913, 0.471, 0.547], ["Y", 0.5563, 0.6662, 0.5846], ["Al", 0.1729, 0.1467, 0.1746], ["O", 0.9906, 0.4993, 0.7085], ["O", 0.8517, 0.8422, 0.2754], ["O", 0.3751, 0.7231, 0.9071], ["Y", 0.8308, 0.8865, 0.9675], ["O", 0.0424, 0.0915, 0.6103], ["O", 0.7896, 0.1652, 0.2324], ["Y", 0.6268, 0.4817, 0.3688]]}, "structure_after_r2scan": {"lattice_angstrom": [[10.94, 0.116, -0.328], [0.116, 11.749, -0.066], [-0.328, -0.066, 11.021]], "sites_fractional": [["O", 0.2499, 0.6155, 0.102], ["Y", 0.6594, 0.1912, 0.5415], ["O", 0.2961, 0.3931, 0.9181], ["O", 0.1534, 0.8911, 0.8878], ["O", 0.0969, 0.5176, 0.2351], ["O", 0.1824, 0.6326, 0.4794], ["Al", 0.6469, 0.2362, 0.2443], ["Al", 0.7882, 0.7046, 0.3482], ["Y", 0.2411, 0.1122, 0.5601], ["Al", 0.496, 0.9438, 0.5259], ["Al", 0.2509, 0.9322, 0.0138], ["Al", 0.9419, 0.5184, 0.268], ["Y", 0.5342, 0.0337, 0.0564], ["O", 0.6339, 0.0131, 0.4952], ["O", 0.5729, 0.4562, 0.9349], ["O", 0.4754, 0.4087, 0.6829], ["Al", 0.7275, 0.6642, 0.8018], ["O", 0.4643, 0.6379, 0.3786], ["O", 0.2847, 0.24, 0.1257], ["Y", 0.2491, 0.943, 0.3163], ["O", 0.6457, 0.0118, 0.894], ["O", 0.9809, 0.2458, 0.7822], ["Y", 0.6885, 0.5884, 0.0518], ["Al", 0.2269, 0.6485, 0.6329], ["O", 0.8819, 0.3992, 0.3313], ["O", 0.8963, 0.9012, 0.5163], ["O", 0.5905, 0.5993, 0.7515], ["O", 0.3646, 0.4276, 0.2791], ["O", 0.9152, 0.6165, 0.3986], ["Y", 0.9357, 0.2705, 0.9715], ["Y", 0.0118, 0.0507, 0.823], ["Al", 0.9228, 0.2107, 0.6283], ["O", 0.0365, 0.2477, 0.1554], ["Y", 0.3262, 0.2075, 0.9218], ["O", 0.5998, 0.299, 0.3798], ["O", 0.561, 0.8537, 0.6447], ["O", 0.1293, 0.1572, 0.9541], ["O", 0.233, 0.1305, 0.3597], ["Al", 0.05, 0.7922, 0.8128], ["O", 0.5252, 0.1385, 0.2241], ["Y", 0.7625, 0.9027, 0.6501], ["O", 0.3438, 0.8404, 0.1172], ["Y", 0.5375, 0.7765, 0.2602], ["Y", 0.1294, 0.3731, 0.7366], ["O", 0.9771, 0.0157, 0.3147], ["Y", 0.7591, 0.978, 0.3391], ["O", 0.112, 0.7514, 0.6741], ["Al", 0.9924, 0.8881, 0.23], ["O", 0.6458, 0.3608, 0.1532], ["O", 0.5852, 0.2093, 0.7276], ["Al", 0.6081, 0.3258, 0.0004], ["O", 0.8648, 0.0917, 0.9442], ["O", 0.3734, 0.9859, 0.6165], ["Y", 0.4075, 0.5349, 0.8182], ["O", 0.0419, 0.4345, 0.9452], ["O", 0.4268, 0.2083, 0.5205], ["O", 0.1812, 0.0079, 0.1338], ["O", 0.0251, 0.3057, 0.5462], ["O", 0.1397, 0.94, 0.479], ["O", 0.6794, 0.5202, 0.5036], ["Al", 0.44, 0.2671, 0.667], ["O", 0.1185, 0.7935, 0.276], ["O", 0.886, 0.58, 0.13], ["O", 0.802, 0.0976, 0.705], ["O", 0.8017, 0.5378, 0.8649], ["O", 0.7724, 0.7182, 0.668], ["Y", 0.2753, 0.59, 0.3203], ["Y", 0.0499, 0.6772, 0.098], ["Y", 0.3881, 0.2422, 0.3186], ["Y", 0.9521, 0.2264, 0.3309], ["O", 0.3644, 0.0064, 0.941], ["O", 0.0213, 0.6714, 0.8984], ["Al", 0.7164, 0.136, 0.836], ["Y", 0.0423, 0.7671, 0.4727], ["O", 0.234, 0.5229, 0.7111], ["Al", 0.9921, 0.0145, 0.4916], ["O", 0.433, 0.8964, 0.3836], ["Al", 0.3643, 0.7026, 0.0476], ["O", 0.3754, 0.7021, 0.6471], ["O", 0.6773, 0.7883, 0.4196], ["O", 0.9717, 0.856, 0.0779], ["Al", 0.9618, 0.5384, 0.8529], ["Y", 0.2107, 0.4197, 0.0898], ["O", 0.6597, 0.9133, 0.1618], ["Y", 0.6678, 0.4129, 0.7513], ["O", 0.8696, 0.1313, 0.4827], ["O", 0.6892, 0.6248, 0.2532], ["O", 0.5163, 0.2089, 0.9849], ["O", 0.7339, 0.2814, 0.9098], ["O", 0.5045, 0.6526, 0.107], ["O", 0.294, 0.2319, 0.7201], ["Y", 0.4002, 0.8527, 0.7613], ["O", 0.7137, 0.742, 0.9369], ["O", 0.7901, 0.318, 0.6195], ["O", 0.9149, 0.8823, 0.8066], ["Y", 0.878, 0.4619, 0.5295], ["Y", 0.572, 0.673, 0.5643], ["Al", 0.1545, 0.1542, 0.1159], ["O", 0.9783, 0.4997, 0.7023], ["O", 0.8732, 0.8152, 0.2922], ["O", 0.3661, 0.7157, 0.8928], ["Y", 0.7984, 0.9053, 0.9841], ["O", 0.05, 0.0868, 0.6291], ["O", 0.7784, 0.1542, 0.2496], ["Y", 0.5788, 0.4836, 0.3288]]}, "run_times": ["r²SCAN and HSE06 on the channel's crystal in our DFT code (8 atoms): 8 s on 16 vCPUs (Intel Xeon).", "melt, quench and vibrations of the glass with PET-MAD, 6 runs (105 atoms): 1,989 to 2,184 s each on 4 vCPUs (AMD EPYC).", "r²SCAN relaxation of the glass in our DFT code, 6 runs (105 atoms): 94 to 702 s each on 16 vCPUs (AMD EPYC, Intel Xeon).", "levels of the glass in our DFT code, once with HSE06 and twice with dielectric-dependent PBE0, 6 runs (105 atoms): 182 to 399 s each on 16 vCPUs (AMD EPYC, Intel Xeon).", "melt and quench of the insulator on the channel with PET-MAD, 10 runs (280 atoms): 709 to 1,714 s each on 16 vCPUs (AMD EPYC, Intel Xeon).", "r²SCAN relaxation of the stack in our DFT code, 10 runs (376 atoms): 167 to 367 s each on 16 vCPUs (AMD EPYC)."]}